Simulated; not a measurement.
{"formula": "Cs4AsBr", "space_group": "C2/c", "property": "relaxed structure and formation energy", "method": {"name": "r²SCAN+rVV10", "program": "dft"}, "notes": ["A learned potential took the relaxation's first steps, and DFT finished it. No distortion of lower symmetry was looked for, except any that an order of spins or orbitals brings, so the crystal may be unstable against one.", "The hull is built from a list of measured and predicted phases of these elements, in the same method. Most of those were relaxed by a learned potential and then loosely by DFT, which in a few left the potential's cell as it was.", "A label such as Cs1 counts that element's sites, in the structure's order.", "The formation energy is relative to bcc Cs, grey As and solid Br₂.", "Our list of phases has no other structure of this formula, so none was compared."], "caution": "Some of these results are doubtful; see the notes after them.", "values": {"formation_energy_eV_per_atom": -0.953, "energy_above_hull_meV_per_atom": 43, "cohesive_energy_eV_per_atom": 2.23, "band_gap_eV": 0.14, "gap_is_direct": false, "least_direct_gap_eV": 0.18, "density_g_per_cm3": 3.79, "volume_Å3_per_atom": 50.08, "magnetic_order": "none", "dimensions_of_bonding": 3, "is_polar": false, "nearest_neighbours_Å": {"Cs–As": 3.63, "Cs–Br": 3.64}, "neighbours": {"Cs1": "2 As at 3.63 and 3.68 Å and 2 Br at 3.67 and 3.68 Å [CsAs₂Br₂, with angles of 67 to 141°]", "Cs2": "2 Br at 3.64 and 3.71 Å and 2 As at 3.65 and 3.70 Å [CsBr₂As₂, all to one side, with angles of 67 to 156°]", "As": "8 Cs at 3.63 to 3.70 Å", "Br": "8 Cs at 3.64 to 3.71 Å [BrCs₈ square antiprism]"}, "lowest_mixture_of_other_formulas": [{"formula": "Cs3As", "space_group": "P6_3cm", "share_of_atoms": 0.667, "formation_energy_eV_per_atom": -0.464, "structure_is_from": "the Materials Project"}, {"formula": "CsBr", "space_group": "Pm-3m", "share_of_atoms": 0.333, "formation_energy_eV_per_atom": -2.06, "structure_is_from": "the Materials Project"}], "energy_above_that_mixture_meV_per_atom": 43}, "structure": {"cell": {"a": 11.108, "b": 15.768, "c": 8.133, "beta": 122.46}, "sites": [["Cs", "8f", 0.1289, 0.178, 0.0738], ["Cs", "8f", 0.1877, 0.4442, 0.2571], ["As", "4e", 0, 0.6358, 0.25], ["Br", "4e", 0, 0.0084, 0.25]], "relaxed_in": "r²SCAN+rVV10", "before_relaxation": {"source": "a calculated one from the Alexandria database", "space_group": "C2/c", "cell": {"a": 11.634, "b": 16.116, "c": 8.732, "beta": 125.5}, "sites": [["Cs", "8f", 0.1298, 0.1793, 0.0654], ["Cs", "8f", 0.1884, 0.4504, 0.2377], ["As", "4e", 0, 0.6348, 0.25], ["Br", "4e", 0, 0.0191, 0.25]]}}, "notes_on_the_results": {"notes": ["With a gap as narrow as this crystal's, r²SCAN+rVV10 can put the wrong valley lowest, as it does in Ge.", "No moments survive from a start with parallel spins.", "The band gap is indirect, from a point near k = (0.65, 0.02, −0.21) to Γ. The least direct gap lies at Γ. Here k is in the reciprocal axes of the conventional cell.", "In r²SCAN+rVV10, a gap as narrow as this crystal's is often half the real one, or less."], "on_the_method": {"known_error": "On compounds with a large volume per atom in our tests, it missed measured formation enthalpies by 0.06 eV per atom and volumes by 1.7% on average. Its competing phases and elements may have used any of our builds. Put on one zero, their energies agreed within 0.13 meV per atom in nine of ten, but about one magnetic run in fifty ended in another state."}}, "run_times": {"relaxation_and_ground_state": ["The learned potential PET-MAD, first guess at the structure, which DFT may not use (12 atoms): 19 s on 4 vCPUs (AMD EPYC).", "r²SCAN+rVV10 single point, 2 runs (12 atoms): 14 s (3×3×3 k-mesh, light settings) and 26 s (16 k-points, spin-polarised) on 4 vCPUs.", "r²SCAN+rVV10 single point (12 atoms, 3×3×3 k-mesh, spin-polarised, light settings): 6 s on 16 vCPUs (AMD EPYC).", "r²SCAN+rVV10 relaxation, 2 runs (12 atoms, 60 k-points): 13 s (2 steps) and 24 s (7 steps) on 16 vCPUs (AMD EPYC).", "r²SCAN+rVV10 single point with band energies, 2 runs (12 atoms, 40 k-points): 10 s (bands at 20 k-points) and 20 s (bands at 80 k-points) on 16 vCPUs (AMD EPYC).", "Together these used 23 vCPU-minutes."]}}